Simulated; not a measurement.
{"formula": "Mn3SiS2F6", "space_group": "C2", "property": "relaxed structure and formation energy", "method": {"name": "r²SCAN+U (U = 1.7 eV on Mn)", "program": "dft", "known_error": "On oxides and halides with a U in our tests, it missed measured formation enthalpies by 0.03 eV per atom and volumes by 1% on average. Its competing phases and elements may have used any of our builds. Put on one zero, their energies agreed within 0.13 meV per atom in nine of ten, but about one magnetic run in fifty ended in another state."}, "notes": ["The hull is built from a list of measured and predicted phases of these elements, in the same method. Most of those were relaxed by a learned potential and then loosely by DFT, which in a few left the potential's cell as it was.", "The energies of the metals with a U, and of O₂, F₂ and Cl₂, each have a shift that is fitted to measured formation enthalpies.", "In our tests on fluorides of Cr and Co, the method favoured the metal's higher valence by about 0.2 eV per metal atom, which bears on the energy above the hull.", "A label such as Mn1 counts that element's sites, in the structure's order.", "Our list of phases has no other structure of this formula, so none was compared.", "Its gap is called direct or indirect in the zone of the magnetic cell, which is twice as large as the crystal's primitive cell and folds its bands.", "In our tests on five chlorides and bromides, the gap in r²SCAN with a U was up to 1.5 eV too narrow. We have tested no fluoride, whose gap may be several eV too narrow.", "r²SCAN+U can choose the wrong magnetic order, or give one to a crystal that really has none."], "values": {"formation_energy_eV_per_atom": -2.502, "energy_above_hull_meV_per_atom": 59, "band_gap_eV": 3.38, "gap_is_direct": false, "least_direct_gap_eV": 3.44, "density_g_per_cm3": 3.62, "volume_Å3_per_atom": 14.2, "magnetic_order": "antiferromagnetic", "kind_of_order_is_decided_in_this_method": true, "net_moment_μB_per_formula_unit": 0.0, "dimensions_of_bonding": 3, "is_polar": true, "nearest_neighbours_Å": {"Si–F": 1.68, "Mn–F": 2.17, "Mn–S": 2.4}, "neighbours": {"Mn1": "4 F (2 at 2.21 and 2 at 2.40 Å) and 2 S at 2.46 Å [MnF₄S₂ octahedron, uneven bonds, angles 72 to 105°]", "Mn2": "2 F at 2.17 and 2.53 Å and 3 S (1 at 2.40, 1 at 2.45 and 1 at 2.48 Å) [MnF₂S₃ trigonal bipyramid]", "Si": "6 F (2 at 1.68, 2 at 1.70 and 2 at 1.71 Å) [SiF₆ octahedron]", "S": "4 Mn at 2.40 to 2.48 Å", "F1 and F3": "1 Si at 1.68 to 1.70 Å and 1 Mn at 2.17 to 2.21 Å (Si–F–Mn 139 to 144°)", "F2": "1 Si at 1.71 Å and 2 Mn at 2.40 and 2.53 Å"}, "shortest_distances_of_other_pairs_Å": {"Mn–Mn": 3.52, "Mn–Si": 3.66}, "lowest_mixture_of_other_formulas": [{"formula": "MnSiF6", "space_group": "R-3", "share_of_atoms": 0.667, "formation_energy_eV_per_atom": -3.285, "structure_is_by_analogy": true}, {"formula": "MnS", "space_group": "F-43m", "share_of_atoms": 0.333, "formation_energy_eV_per_atom": -1.114, "structure_is_from": "the Materials Project"}], "energy_above_that_mixture_meV_per_atom": 59}, "structure": {"cell": {"a": 12.773, "b": 6.106, "c": 4.381, "beta": 94.23}, "sites": [["Mn", "2a", 0, 0, 0], ["Mn", "4c", 0.2402, 0.1722, 0.7334], ["Si", "2b", 0, 0.5191, 0.5], ["S", "4c", 0.1829, 0.0309, 0.2181], ["F", "4c", 0.0531, 0.7182, 0.7335], ["F", "4c", 0.0545, 0.3184, 0.7317], ["F", "4c", 0.1086, 0.518, 0.3042]], "relaxed_in": "r²SCAN+U (U = 1.7 eV on Mn)", "before_relaxation": {"source": "a calculated one from the Open Quantum Materials Database", "space_group": "P-3m1", "cell": {"a": 7.097, "c": 4.006}, "sites": [["Mn", "3e", 0.5, 0, 0], ["Si", "1b", 0, 0, 0.5], ["S", "2d", "1/3", "2/3", 0.2848], ["F", "6i", 0.1148, 0.8852, 0.263]]}}, "notes_on_the_results": {"notes": ["A learned potential took the first steps in at least one of the crystal's relaxations, and DFT finished the one that gave this structure. No distortion of lower symmetry was looked for, except any that an order of spins or orbitals brings, so the crystal may be unstable against one.", "The crystal's relaxation began in space group P-3m1 with 12 atoms in the primitive cell, and didn't keep that symmetry.", "The formation energy is relative to Mn's fitted energy, diamond Si, orthorhombic S₈ and F₂'s fitted energy.", "The MnS in the mixture lies 29 meV per atom below its usual form, which is in space group Fm-3m (COD 9008675).", "Occupations of the d shells' natural orbitals, out of 1 for each spin, with U = 1.7 eV on Mn: Mn1, majority 1.00 × 4, 0.99 and minority 0.11, 0.04, 0.03 × 2, 0.01; Mn2, majority 1.00 × 2, 0.99 × 3 and minority 0.10, 0.07, 0.06, 0.03, 0.02."]}, "run_times": {"relaxation_and_ground_state": ["The learned potential PET-OMat, first guess at the structure, which DFT may not use (12 atoms): 10 s on 4 vCPUs (Intel Xeon).", "r²SCAN+U single point, 10 runs (spin-polarised): from 7 s (12 atoms, 72 k-points, light settings) to 17 s (12 atoms, 252 k-points, light settings) on 4 vCPUs (AMD EPYC), summing to 2.1 min.", "r²SCAN+U single point, 44 runs (spin-polarised): from 7 s (24 atoms, 36 k-points, light settings) to 2.2 min (24 atoms, 144 k-points) on 16 vCPUs, summing to 16 min.", "r²SCAN+U relaxation, 12 runs (spin-polarised): from 5 s (12 atoms, 60 k-points, 2 steps) to 2.1 min (24 atoms, 144 k-points, 16 steps) on 16 vCPUs, summing to 6.2 min.", "r²SCAN+U relaxation (12 atoms, 36 k-points, spin-polarised, 7 steps): 17 s on 4 vCPUs (AMD EPYC).", "r²SCAN+U single point with band energies, 2 runs (24 atoms, 144 k-points, spin-polarised): 1.8 min (bands at 11 k-points) and 4.6 min (bands at 70 k-points) on 4 vCPUs (Intel Xeon).", "Together these used 6.6 vCPU-hours."]}}